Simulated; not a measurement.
{"formula": "CeCoSb3", "space_group": "Pbcm", "property": "relaxed structure and formation energy", "method": {"name": "r²SCAN", "program": "dft", "known_error": "On magnetic metals in our tests, it missed measured formation enthalpies by 0.08 eV per atom and volumes by 2% on average. Its competing phases and elements may have used any of our builds. Put on one zero, their energies agreed within 0.13 meV per atom in nine of ten, but about one magnetic run in fifty ended in another state."}, "notes": ["A learned potential took the relaxation's first steps, and DFT finished it. No distortion of lower symmetry was looked for, except any that an order of spins or orbitals brings, so the crystal may be unstable against one.", "The values with spin–orbit coupling rest on a further run, with no atom moved and the spins started along c. All the others leave it out.", "The hull is built from a list of measured and predicted phases of these elements, in the same method. Most of those were relaxed by a learned potential and then loosely by DFT, which in a few left the potential's cell as it was.", "In our tests the cohesive energies of 22 transition metals missed by 0.4 eV per atom on average, and a compound carries its elements' errors in proportion.", "The states at the Fermi level are averaged over about 0.1 eV.", "A label such as Ce1 counts that element's sites, in the structure's order.", "Our list of phases has no other structure of this formula, so none was compared.", "r²SCAN leaves the 4f electron of trivalent Ce at the Fermi level, which can make an insulator a metal. A partly filled 4f shell has several states in r²SCAN, and a calculation can end in one that is up to 0.1 eV per atom above the lowest. r²SCAN puts the magnetic metals Cr, Fe and Co too low in energy beside many of their compounds, so one that has been made can seem unstable, most of all where that element is among its competing phases. In our tests, the formation energies of CoSb, Co₂P, Zr₂Co, HfCo₂, FeGe, FeSi and Cr₃Si lay about 0.1 to 0.2 eV per atom above measured ones, but those of Pt's alloys with Cr or Fe (CrPt₃, FePt, FePt₃ and Fe₃Pt) lay about as far below.", "r²SCAN can give a metal moments that are too large, or that the real one lacks, and can choose the wrong order.", "The moment on Ce is the spin alone, without the orbital moment, which opposes the spin and is usually larger."], "caution": "Some of these results are doubtful; see the notes after them.", "values": {"formation_energy_eV_per_atom": -0.592, "energy_above_hull_meV_per_atom": 49, "cohesive_energy_eV_per_atom": 3.86, "band_gap_eV": 0.0, "states_at_fermi_level_per_eV_per_atom": 0.57, "unenhanced_sommerfeld_coefficient_mJ_per_K2_per_mol_of_atoms": 1.35, "density_g_per_cm3": 7.83, "volume_Å3_per_atom": 23.93, "magnetic_order": "antiferromagnetic", "kind_of_order_is_decided_in_this_method": false, "net_moment_μB_per_formula_unit": 0.0, "formation_energy_with_spin_orbit_eV_per_atom": -0.591, "band_gap_with_spin_orbit_eV": 0.0, "states_at_fermi_level_with_spin_orbit_per_eV_per_atom": 0.58, "dimensions_of_bonding": 3, "is_polar": false, "nearest_neighbours_Å": {"Co–Sb": 2.56, "Sb–Sb": 3.03, "Ce–Sb": 3.23}, "neighbours": {"Ce1": "9 Sb at 3.23 to 3.45 Å and 2 Co at 3.55 Å", "Ce2": "9 Sb at 3.23 to 3.33 Å and 2 Co at 3.30 Å", "Co": "6 Sb at 2.56 to 2.64 Å, 1 Co at 2.78 Å and 2 Ce at 3.30 and 3.55 Å", "Sb1": "4 Co (2 at 2.59 and 2 at 2.63 Å), 5 Sb (1 at 3.14, 2 at 3.17 and 2 at 3.33 Å) and 1 Ce at 3.45 Å", "Sb2": "2 Co at 2.61 Å (107° apart), 1 Sb at 3.14 Å and 4 Ce (2 at 3.23 and 2 at 3.25 Å)", "Sb3": "2 Co at 2.64 Å (63° apart), 1 Sb at 3.10 Å and 4 Ce (2 at 3.23, 1 at 3.27 and 1 at 3.30 Å)", "Sb4": "4 Co (2 at 2.56 and 2 at 2.61 Å), 1 Sb at 3.10 Å and 1 Ce at 3.23 Å", "Sb5": "4 Sb (1 at 3.03, 1 at 3.06 and 2 at 3.09 Å) and 4 Ce at 3.32 to 3.37 Å"}, "lowest_mixture_of_other_formulas": [{"formula": "CoSb3", "space_group": "Im-3", "share_of_atoms": 0.533, "formation_energy_eV_per_atom": -0.142, "structure_is_from": "the Materials Project"}, {"formula": "CeSb", "space_group": "Fm-3m", "share_of_atoms": 0.4, "formation_energy_eV_per_atom": -1.414, "structure_is_from": "the Materials Project"}, {"formula": "Co", "share_of_atoms": 0.067}], "energy_above_that_mixture_meV_per_atom": 49}, "structure": {"cell": {"a": 12.754, "b": 6.171, "c": 12.161}, "sites": [["Ce", "4c", 0.2014, 0.25, 0], ["Ce", "4d", 0.1976, 0.7275, 0.25], ["Co", "8e", 0.4034, 0.5409, 0.6358], ["Sb", "4c", 0.472, 0.25, 0], ["Sb", "4c", 0.7183, 0.25, 0], ["Sb", "4d", 0.2861, 0.2307, 0.25], ["Sb", "4d", 0.4446, 0.6114, 0.25], ["Sb", "8e", 0.0023, 0.5132, 0.6242]], "relaxed_in": "r²SCAN", "before_relaxation": {"source": "a calculated one from the Materials Project", "space_group": "Pbcm", "cell": {"a": 12.792, "b": 6.175, "c": 12.116}, "sites": [["Ce", "4c", 0.2014, 0.25, 0], ["Ce", "4d", 0.1979, 0.7261, 0.25], ["Co", "8e", 0.4038, 0.5401, 0.6355], ["Sb", "4c", 0.4724, 0.25, 0], ["Sb", "4c", 0.7181, 0.25, 0], ["Sb", "4d", 0.2876, 0.2306, 0.25], ["Sb", "4d", 0.4447, 0.613, 0.25], ["Sb", "8e", 0.0025, 0.5134, 0.6244]]}}, "notes_on_the_results": {"notes": ["The formation energy is relative to fcc Ce, ferromagnetic fcc Co (lower in r²SCAN than its usual form) and rhombohedral Sb.", "The relaxed crystal is itself among the listed phases, one from the Materials Project, and the Materials Project or the COD lists a sample in its space group.", "The magnetic order is undecided, since the lowest states are too close to rank with confidence."]}, "run_times": {"relaxation_and_ground_state": ["The learned potential PET-OMat, first guess at the structure, which DFT may not use (40 atoms): 9 s on 4 vCPUs (Intel Xeon).", "r²SCAN single point, 13 runs (spin-polarised): from 9.5 min (40 atoms, 60 k-points, light settings) to 2.7 h (80 atoms, 30 k-points, light settings) on 16 vCPUs (Intel Xeon), summing to 10 h.", "r²SCAN single point, 27 runs (spin-polarised): from 35 min (40 atoms, 60 k-points, light settings) to 3.0 h (40 atoms, 96 k-points) on 32 vCPUs, summing to 40 h.", "r²SCAN relaxation, with its SCF unconverged, 4 runs (40 atoms, spin-polarised): from 20 min (54 k-points) to 2.3 h (96 k-points) on 16 vCPUs (Intel Xeon), summing to 4.1 h.", "r²SCAN relaxation, with its SCF unconverged, 2 runs (80 atoms, 48 k-points, spin-polarised): 88 min to 3.2 h each on 32 vCPUs (Intel Xeon).", "r²SCAN relaxation, 3 runs (40 atoms, 54 k-points, spin-polarised): from 1.8 h to 2.5 h (both of those: 5 steps) on 32 vCPUs (Intel Xeon), summing to 6.7 h.", "r²SCAN relaxation (40 atoms, 108 k-points, spin-polarised, 5 steps): 78 min on 16 vCPUs (Intel Xeon).", "r²SCAN single point, 12 runs: from 64 s (40 atoms, 60 k-points, light settings) to 19 min (40 atoms, 60 k-points, spin-polarised, light settings) on 16 vCPUs, summing to 1.9 h.", "r²SCAN single point, with its SCF unconverged, 25 runs (spin-polarised): from 28 min (40 atoms, 72 k-points, light settings) to 1.9 h (40 atoms, 96 k-points) on 16 vCPUs, summing to 21 h.", "r²SCAN relaxation, 3 runs (spin-polarised): from 7.7 min (80 atoms, 30 k-points, 7 steps) to 12 min (40 atoms, 96 k-points, 5 steps) on 16 vCPUs (Intel Xeon), summing to 30 min.", "r²SCAN relaxation, out of memory, 2 runs (spin-polarised): 9 s (40 atoms, 96 k-points) and 10 s (80 atoms, 48 k-points) on 32 vCPUs (Intel Xeon).", "r²SCAN relaxation, unfinished (40 atoms, 96 k-points, spin-polarised): 5.0 h on 16 vCPUs (Intel Xeon).", "r²SCAN single point with band energies (80 atoms, 48 k-points, bands at 54 k-points, spin-polarised): 13 min on 16 vCPUs (Intel Xeon).", "r²SCAN single point with density of states (80 atoms, 15 k-points, 120-point k-mesh for the density of states, spin-polarised): 7.2 min on 16 vCPUs (Intel Xeon).", "r²SCAN+SOC single point with density of states (80 atoms, 15 k-points, 120-point k-mesh for the density of states): 40 min on 16 vCPUs (Intel Xeon).", "Together these used 2374 vCPU-hours."]}}